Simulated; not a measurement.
{"formula": "Ca2Pd3Ga9", "space_group": "C2/c", "property": "plasma frequency and Fermi velocity", "method": {"name": "r²SCAN", "program": "The DFT code and BoltzTraP2 26.3.1", "known_error": "In our tests on 28 metals, its plasma frequencies missed the measured ones by 13% in the median and were mostly too high, most of all in the magnets Fe and FeSn, at 1.7 and 2.6 times the measured."}, "notes": ["BoltzTraP2 interpolated the bands from 927 irreducible k-points. The sums over the Fermi surface are at 300 K, without spin–orbit coupling. The plasma frequency is Drude's, unscreened. All electrons are taken to have one mean free path λ, which isn't calculated. Correlations that make electrons heavier are left out."], "values": {"plasma_frequency_eV": 3.41, "rms_fermi_velocity_1e5_m_per_s": 7.2, "resistivity_times_mean_free_path_1e-16_ohm_m2": 32.1, "lowest_plasma_frequency_eV": 2.89, "highest_plasma_frequency_eV": 3.66, "resistivity_times_mean_free_path_along_best_axis_1e-16_ohm_m2": 27.6, "resistivity_times_mean_free_path_along_worst_axis_1e-16_ohm_m2": 43.9}, "structure": {"cell": {"a": 13.207, "b": 7.611, "c": 10.528, "beta": 114.86}, "sites": [["Ca", "8f", 0.1671, 0.0834, 0.2504], ["Pd", "4c", 0.25, 0.25, 0], ["Pd", "8f", 0.0842, 0.2466, 0.5001], ["Ga", "4e", 0, 0.3784, 0.25], ["Ga", "8f", 0.0577, 0.0841, 0.9222], ["Ga", "8f", 0.1022, 0.3154, 0.7489], ["Ga", "8f", 0.1068, 0.4164, 0.0702], ["Ga", "8f", 0.2234, 0.4171, 0.4214]], "relaxed_in": "r²SCAN", "starting_structure": "a calculated one from the Alexandria database"}, "ground_state": {"method": "r²SCAN", "program": "dft", "energy_above_hull_meV_per_atom": 0, "magnetic_order": "none"}, "notes_on_the_results": {"notes": ["The plasma frequency is 3.66 eV along a, 3.62 along b and 2.89 normal to the ab plane, with a root mean square of 3.41. On their own k-mesh, these sums have 0.15 states per eV and atom at the Fermi level.", "The resistivity times λ is 27.6 × 10⁻¹⁶ Ω m² along a, 29.1 along b and 43.9 normal to the ab plane, with a harmonic mean of 32.1."]}, "run_times": {"this_property": ["r²SCAN single point with band energies, 8 runs (28 atoms, 100 k-points): from 46 s (bands at 44 k-points) to 2.4 min (bands at 464 k-points) on 16 vCPUs (Intel Xeon), summing to 15 min.", "BoltzTraP2, band interpolation and Boltzmann transport, 4 runs (28 atoms): from 3 s (7 bands, 44 irreducible k-points) to 8 s (9 bands, 320 irreducible k-points) on 4 vCPUs (Intel Xeon), summing to 23 s.", "Together these used 3.9 vCPU-hours."]}}